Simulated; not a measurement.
{"formula": "Cs2BaCu2Cl6", "space_group": "C2/m", "property": "Bader charges", "method": {"name": "r²SCAN+rVV10, with Bader's analysis of the density", "program": "our DFT code", "known_error": "In our tests on over 100 crystals, our DFT code's and VASP's mean charges of an element differed by 0.01 e in the median, and by about 0.3 e at most, in perchlorates, where our DFT code's match a calculation with all the electrons."}, "notes": ["A Bader charge is not an oxidation state: in a salt it's usually smaller, and in an alloy it also counts how the atoms share the space.", "Our own script averages the atoms' charges, and gives any maximum of the density on a bond between two like atoms of a non-metal or metalloid to those atoms.", "The remaining notes are on the crystal's structure and ground state.", "r²SCAN binds monovalent Cu in halides too weakly against divalent Cu and the metal, by 0.3 to 0.5 eV for each Cu atom in our tests against measurement. So it makes the real CuCl, CuBr and CuI unstable, and halides with less Cu too stable.", "r²SCAN+rVV10 puts Cu's and Ag's filled d levels too high, so such a compound's gap is typically 1 to 2 eV too narrow, and can close."], "caution": "The crystal's structure or ground state is in some doubt; see the notes after the results.", "structure": {"cell": {"a": 13.203, "b": 7.578, "c": 8.048, "beta": 120.04}, "sites": [["Cs", "4i", 0.2281, 0, 0.7119], ["Ba", "2a", 0, 0, 0], ["Cu", "4i", 0.4545, 0, 0.3121], ["Cl", "4i", 0.2608, 0, 0.1763], ["Cl", "8j", 0.0492, 0.2542, 0.3186]], "relaxed_in": "r²SCAN+rVV10", "starting_structure": "a calculated one from the Alexandria database"}, "values": {"mean_charges_e": {"Cs": 0.88, "Ba": 1.58, "Cu": 0.59, "Cl": -0.75}, "mean_basin_volumes_Å3": {"Cs": 40.2, "Ba": 27.1, "Cu": 15.7, "Cl": 34.5}}, "ground_state": {"method": "r²SCAN+rVV10", "program": "our DFT code", "energy_above_hull_meV_per_atom": 76, "magnetic_order": "none"}, "notes_on_the_results": {"notes": ["The remaining notes are on the crystal's structure and ground state.", "The crystal's relaxation moved far from the starting structure."]}, "run_times": {"this_property": ["Our DFT code, r²SCAN+rVV10 single point with Bader charges (11 atoms, 120 k-points): 14 s on 16 vCPUs (Intel Xeon)."]}}